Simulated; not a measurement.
{"formula": "YOF", "space_group": "P4/nmm", "property": "Bader charges", "method": {"name": "r²SCAN, with Bader's analysis of the density", "program": "our DFT code", "known_error": "In our tests on over 100 crystals, our DFT code's and VASP's mean charges of an element differed by 0.01 e in the median, and by about 0.3 e at most, in perchlorates, where our DFT code's match a calculation with all the electrons."}, "notes": ["A Bader charge is not an oxidation state: in a salt it's usually smaller, and in an alloy it also counts how the atoms share the space.", "Our own script averages the atoms' charges, and gives any maximum of the density on a bond between two like atoms of a non-metal or metalloid to those atoms.", "The remaining notes are on the crystal's structure and ground state.", "A real form can lie above another if it is made at high pressure or temperature. DFT can also misrank two forms, as r²SCAN puts rutile above anatase, and hcp Co above bcc.", "The gap in r²SCAN is typically 20 to 30% too narrow, by our tests."], "structure": {"origin_choice": 2, "cell": {"a": 3.833, "c": 5.45}, "sites": [["Y", "2c", 0.25, 0.25, 0.2113], ["O", "2a", 0.75, 0.25, 0], ["F", "2b", 0.75, 0.25, 0.5]], "relaxed_in": "r²SCAN", "starting_structure": "a calculated one from the Materials Project"}, "values": {"mean_charges_e": {"Y": 2.28, "O": -1.42, "F": -0.86}, "mean_basin_volumes_Å3": {"Y": 12.3, "O": 13.9, "F": 13.8}}, "ground_state": {"method": "r²SCAN", "program": "our DFT code", "energy_above_hull_meV_per_atom": 17, "magnetic_order": "none"}, "notes_on_the_results": {"notes": ["The remaining notes are on the crystal's structure and ground state.", "The crystal lies 17 meV per atom above another structure of this formula, a measured one (COD 2106385) in space group R-3m."]}, "run_times": {"this_property": ["Our DFT code, r²SCAN single point with Bader charges (6 atoms, 490 k-points): 5 s on 4 vCPUs (AMD EPYC)."]}}